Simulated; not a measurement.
{"formula": "NaLi2ScBr6", "space_group": "C2", "property": "electric field gradients and quadrupole couplings", "method": {"name": "r²SCAN+rVV10", "program": "dft", "known_error": "In our tests on 74 crystals, 83 quadrupole couplings of various elements lay typically 10% from the measured ones, and within 25% four times in five, though small ones can be far off."}, "notes": ["The gradients are for atoms at rest. Vzz is the tensor's principal value of largest size. A coupling is the size of eQVzz/h, for the isotope's tabulated quadrupole moment Q (Stone, IAEA, INDC(NDS)-0833, 2021). A site's number counts its element's sites in the structure's order.", "The remaining notes are on the crystal's structure and ground state.", "The gap of a halide in r²SCAN+rVV10 is typically 25 to 35% too narrow, by our tests."], "structure": {"cell": {"a": 6.712, "b": 11.621, "c": 7.089, "beta": 108.9}, "sites": [["Na", "2a", 0, 0, 0], ["Li", "2b", 0, 0.5032, 0.5], ["Li", "2b", 0, 0.8389, 0.5], ["Sc", "2b", 0, 0.1702, 0.5], ["Br", "4c", 0.2406, 0.0086, 0.7274], ["Br", "4c", 0.2392, 0.3325, 0.7249], ["Br", "4c", 0.2485, 0.1707, 0.2755]], "relaxed_in": "r²SCAN+rVV10", "starting_structure": "a calculated one, made by putting other elements into a structure from the Materials Project or the Crystallography Open Database and relaxing it with the learned potential PET-OMat"}, "values": {"sites": {"Na": {"Vzz_1e21_V_per_m2": -0.21, "asymmetry": 0.12, "isotope": "23Na", "quadrupole_coupling_size_MHz": 0.518, "highest_NQR_line_MHz": 0.26}, "Li1": {"Vzz_1e21_V_per_m2": 0.021, "asymmetry": 0.36, "isotope": "7Li", "quadrupole_coupling_size_MHz": 0.021, "highest_NQR_line_MHz": 0.011}, "Li2": {"Vzz_1e21_V_per_m2": -0.009, "asymmetry": 0.25, "isotope": "7Li", "quadrupole_coupling_size_MHz": 0.0092, "highest_NQR_line_MHz": 0.0046}, "Sc": {"Vzz_1e21_V_per_m2": -0.32, "asymmetry": 0.17, "isotope": "45Sc", "quadrupole_coupling_size_MHz": 1.71, "highest_NQR_line_MHz": 0.364}, "Br1": {"Vzz_1e21_V_per_m2": 7.76, "asymmetry": 0.65, "Vzz_axis": "towards a neighbouring Sc", "isotope": "79Br", "quadrupole_coupling_size_MHz": 57.9, "highest_NQR_line_MHz": 30.9}, "Br2": {"Vzz_1e21_V_per_m2": 11.6, "asymmetry": 0.03, "Vzz_axis": "along its bonds to Na and Sc", "isotope": "79Br", "quadrupole_coupling_size_MHz": 86.2, "highest_NQR_line_MHz": 43.1}, "Br3": {"Vzz_1e21_V_per_m2": 7.54, "asymmetry": 0.65, "Vzz_axis": "towards a neighbouring Sc", "isotope": "79Br", "quadrupole_coupling_size_MHz": 56.3, "highest_NQR_line_MHz": 30.0}}}, "ground_state": {"method": "r²SCAN+rVV10", "program": "dft", "energy_above_hull_meV_per_atom": 4, "magnetic_order": "none"}, "notes_on_the_results": {"notes": ["By Löwdin's projections, Br1's p orbital along the axis of Vzz holds 1.79 electrons, and the two across it 1.89 each on average; Br2's p orbital along the axis of Vzz holds 1.79 electrons, and the two across it 1.90 each on average; Br3's p orbital along the axis of Vzz holds 1.79 electrons, and the two across it 1.89 each on average. These counts move charge from anions to cations, so they compare only between sites with like neighbours, and to about 0.03 electron. In our tests an imbalance of under 0.2 electron followed the gradient poorly."]}, "run_times": {"this_property": ["r²SCAN+rVV10 single point with electric field gradients (10 atoms, 160 k-points): 14 s on 16 vCPUs (Intel Xeon).", "r²SCAN+rVV10 single point (10 atoms, 160 k-points): 17 s on 16 vCPUs (Intel Xeon).", "Together these used 8.3 vCPU-minutes."]}}